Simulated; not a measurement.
{"formula": "K4IBr2Cl", "space_group": "Imma", "property": "Bader charges", "method": {"name": "r²SCAN+rVV10, with Bader's analysis of the density", "program": "our DFT code", "known_error": "In our tests on over 100 crystals, our DFT code's and VASP's mean charges of an element differed by 0.01 e in the median, and by about 0.3 e at most, in perchlorates, where our DFT code's match a calculation with all the electrons."}, "notes": ["A Bader charge is not an oxidation state: in a salt it's usually smaller, and in an alloy it also counts how the atoms share the space.", "Our own script averages the atoms' charges, and gives any maximum of the density on a bond between two like atoms of a non-metal or metalloid to those atoms.", "The values leave out spin–orbit coupling.", "The remaining notes are on the crystal's structure and ground state.", "The gap of a halide in r²SCAN+rVV10 is typically 25 to 35% too narrow, by our tests.", "With spin–orbit coupling a gap in r²SCAN+rVV10 is usually too narrow, so it needn't be nearer the real one than the gap without."], "values": {"mean_charges_e": {"K": 0.84, "I": -0.8, "Br": -0.84, "Cl": -0.87}, "mean_basin_volumes_Å3": {"K": 22.2, "I": 57.7, "Br": 48.5, "Cl": 43.2}}, "structure": {"cell": {"a": 9.333, "b": 9.329, "c": 13.196}, "sites": [["K", "8h", 0, 0.0123, 0.7455], ["K", "8i", 0.2421, 0.25, 0.5058], ["I", "4c", 0.25, 0.25, 0.25], ["Br", "4a", 0, 0, 0], ["Br", "4d", 0.25, 0.25, 0.75], ["Cl", "4b", 0, 0, 0.5]], "relaxed_in": "r²SCAN+rVV10", "starting_structure": "a calculated one from the Alexandria database"}, "ground_state": {"method": "r²SCAN+rVV10", "program": "our DFT code", "energy_above_hull_meV_per_atom": 20, "magnetic_order": "none"}, "run_times": {"this_property": ["Our DFT code, r²SCAN+rVV10 single point with Bader charges (16 atoms, 72 k-points): 17 s on 16 vCPUs (AMD EPYC)."]}}